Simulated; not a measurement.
{"title": "Inhibitor's displacement, on hydroxylated α-Al₂O₃(0001), with 15.3 bridging OH per nm²: first SiMe₃(NMe₂) binds at O–H and loses NMe₂ as HNMe₂; and in this step [AlMe₂(OiPr)]₂ displaces the grafted silyl group, which leaves with Me", "sort": "inhibitor's displacement", "process": "Steps of this sort occur in area-selective deposition. These molecules and this surface are one of many combinations that were calculated for comparison, and need not be a working process.", "equation": "O–SiMe₃* + [AlMe₂(OiPr)]₂ → O–Al₂Me₃(OiPr)₂* + SiMe₄", "notation": "A star marks what is bound to the surface. The atoms before a grafted atom count the surface's hydrogens that its ligands have taken, and it may be bonded to more. Me is methyl, NMe₂ is dimethylamido and OiPr is isopropoxo.", "surface": "hydroxylated α-Al₂O₃(0001), with 15.3 bridging OH per nm², carrying the product of O–H* + SiMe₃(NMe₂) → O–SiMe₃* + HNMe₂. Its Si atom is bonded to one O of the face's own", "molecules": ["SiMe₃(NMe₂), (dimethylamino)trimethylsilane (DMATMS)", "[AlMe₂(OiPr)]₂, isopropoxodimethylaluminium dimer"], "series": [{"series": "on several surfaces: first SiMe₃(NMe₂) binds at X–H and loses NMe₂ as HNMe₂; and in this step [AlMe₂(OiPr)]₂ displaces the grafted silyl group, which leaves with Me", "what_changes": "the surface", "here": "hydroxylated α-Al₂O₃(0001), with 15.3 bridging OH per nm²"}, {"series": "on hydroxylated α-Al₂O₃(0001), with 15.3 bridging OH per nm²: first SiMe₃(NMe₂) binds at O–H and loses NMe₂ as HNMe₂; and in this step a precursor of Al displaces the grafted silyl group, which leaves with Me", "what_changes": "the rest of the precursor", "here": "[AlMe₂(OiPr)]₂"}], "method": {"slab": "The slab was cut from the bulk crystal, with 4 Al–O₃–Al layers, of which the lowest is held. Each outer Al was replaced by three H. Its back is bare and relaxed. The cell has r²SCAN+rVV10's own lattice constants. For this record DFT relaxed all but the 35 held atoms of the slab's 166 (Al₄₉SiC₃H₂₉O₈₄), in a periodic cell of 12.58 by 12.58 Å at 120° (1.37 nm²) that is 30 Å high.", "dft": "Plane-wave PAW DFT in our DFT code, with a cutoff of 540 eV (around which the plane waves fade out), the Γ point alone, Gaussian smearing of 0.01 eV and a dipole correction. Each gas is one molecule in a box, at the same cutoff. Structures were converged on r²SCAN+rVV10's own forces, to 0.03 eV/Å unless a doubt says otherwise, by our optimiser, in which a learned potential only chooses the next point. Each energy is then a single point with a search for lower electronic states, magnetic ones included. The values in HSE06-D3(BJ), rev-vdW-DF2, RPBE and ωB97M-V are such single points on r²SCAN+rVV10's structures, and not those methods' own minima or saddles. RPBE has no dispersion term, so can put a state that dispersion binds, as it does a large adsorbed molecule, far too high. The values on a finer k-mesh are single points on the same structures. VASP 6.6.1 repeated r²SCAN+rVV10's single points, with its own PAW datasets and a cutoff of 600 eV.", "search": "Paths were searched with the potential PET-MAD (PET-MAD-S 1.6, learned from r²SCAN without spin), with D3(BJ) added. From 2 choices of reacting atoms it relaxed 331 poses with the bonds half made, tried to climb from 55 of them to saddles, and drove the bonds from 52 other starts, and found 10 paths, repeats included. A second learned potential made 121 further searches for saddles and relaxed 200 poses of the adsorbed gas. 4 of the lowest paths were then tried in DFT. The record gives one that runs downhill from the gas if there is one, and otherwise the lowest, preferring those without side reactions. Each saddle has a negative curvature in DFT, and was followed down on both sides. A lower path, or another reaction altogether, may exist. Any barrier between the gas and the path's start wasn't searched for in DFT.", "zero_point_terms": "They are harmonic, from the vibrations of 17 atoms at and around the reacting bonds, with all the others held. Each is for r²SCAN+rVV10's own states, and needn't suit a method whose value is between others. None is given for a value whose free molecule isn't wholly among those atoms.", "warnings": "The optimiser's points go through the program's interface for dynamics, which can warn of a trajectory's energy whenever the search jumps to an unrelated structure. A real change of electronic state at a given structure shows against its single point, and is then listed as a doubt."}, "known_errors": ["This sort of step hasn't been checked against measurements. Where 17 of our saddles' energies from the gas were set against experiments, mostly for small molecules on silicon and metals, r²SCAN+rVV10 was off by 0.38 eV on average (70% of their mean size), and too low in 16. On the same structures the error was 0.30 eV (55%) in rev-vdW-DF2, 0.28 eV (51%) in RPBE.", "In 97 random steps of this kind, searched with one potential, a second search with twice the tries found a path more than 0.1 eV lower, or one with no barrier, in 16, where barriers averaged 0.9 eV. Three slower ones hadn't ended, and neither search can find a mechanism that wasn't among its routes.", "On our structures, mostly of non-metals, VASP's single points repeated 133 of r²SCAN+rVV10's barriers to 0.008 eV on average (1% of their mean size), and 159 reaction energies to 0.012 eV (1%). A finer k-mesh moved such values by under 0.01 eV on average (under 1%), and by 0.17 eV at most.", "Energies are electronic ones, extrapolated to no smearing, with no zero-point, thermal or entropy terms and no spin–orbit coupling. They hold for this slab and coverage, and the slab's size wasn't varied for this case."], "reacting_bonds": {"site_and_mechanism": "across the silyl group's Si–O bond", "bonds_to_form": ["Al167–O114", "Si154–C172"], "bonds_to_break": ["Si154–O114"], "bonds_free_to_break_or_stay": ["Al167–C172", "Al167–O179"]}, "outcome": "Two saddles were found on the path.", "values": [{"quantity": "barrier", "definition": "The energy of saddle 1 less that of the adsorbed complex. It's the path's largest rise from a minimum to a later saddle. The path itself starts 0.29 eV above the latter, and no barrier between those two was calculated.", "eV": {"r²SCAN+rVV10": 3.92, "HSE06-D3(BJ)": 3.95, "rev-vdW-DF2": 3.72, "RPBE": 3.95, "ωB97M-V": 4.06, "r²SCAN+rVV10 on a finer k-mesh": 3.92, "r²SCAN+rVV10 in VASP": 3.93}, "agreement": "The slab's 4 methods with dispersion span 0.34 eV, or 9% of r²SCAN+rVV10's value.", "zero_point_term_to_add_eV": {"r²SCAN+rVV10": -0.04}}, {"quantity": "saddle's energy from the gas", "definition": "The energy of saddle 1 less that of the reactants apart. It's negative where the saddle lies below the gas's level.", "eV": {"r²SCAN+rVV10": 2.91, "HSE06-D3(BJ)": 2.8, "rev-vdW-DF2": 2.83, "RPBE": 4.44, "ωB97M-V": 2.95, "r²SCAN+rVV10 on a finer k-mesh": 2.91, "r²SCAN+rVV10 in VASP": 2.9}, "agreement": "The slab's 4 methods with dispersion agree on the sign, and span 0.15 eV, or 5% of r²SCAN+rVV10's value. RPBE, without dispersion, has the same sign as r²SCAN+rVV10."}, {"quantity": "reverse barrier", "definition": "The energy of saddle 1 less that of the path's end. It's the largest such rise on the way back from the path's end.", "eV": {"r²SCAN+rVV10": 4.32, "HSE06-D3(BJ)": 4.42, "rev-vdW-DF2": 4.12, "RPBE": 3.77, "ωB97M-V": 4.47, "r²SCAN+rVV10 on a finer k-mesh": 4.33, "r²SCAN+rVV10 in VASP": 4.36}, "agreement": "The slab's 4 methods with dispersion span 0.35 eV, or 8% of r²SCAN+rVV10's value.", "zero_point_term_to_add_eV": {"r²SCAN+rVV10": -0.06}}, {"quantity": "largest rise", "definition": "Each method's own largest rise from one state to a later one, between the reactants and the products, among the states that it calculated. In r²SCAN+rVV10 it's from the adsorbed complex to saddle 1.", "eV": {"r²SCAN+rVV10": 3.92, "HSE06-D3(BJ)": 3.95, "rev-vdW-DF2": 3.72, "RPBE": 4.44, "ωB97M-V": 4.06, "r²SCAN+rVV10 on a finer k-mesh": 3.92, "r²SCAN+rVV10 in VASP": 3.93}, "agreement": "The slab's 4 methods with dispersion span 0.34 eV, or 9% of r²SCAN+rVV10's value.", "zero_point_term_to_add_eV": {"r²SCAN+rVV10": -0.04}}, {"quantity": "adsorption energy", "definition": "The energy of the adsorbed complex less that of the reactants apart. It's negative where the gas binds, before it reacts. Only places near the reacting sites were searched.", "eV": {"r²SCAN+rVV10": -1.01, "HSE06-D3(BJ)": -1.15, "rev-vdW-DF2": -0.9, "RPBE": 0.49, "ωB97M-V": -1.11, "r²SCAN+rVV10 on a finer k-mesh": -1.01, "r²SCAN+rVV10 in VASP": -1.03}, "agreement": "The slab's 4 methods with dispersion agree on the sign, and span 0.25 eV, or 25% of r²SCAN+rVV10's value. RPBE, without dispersion, has the opposite sign to r²SCAN+rVV10."}, {"quantity": "reaction energy", "definition": "The energy of the products apart less that of the reactants apart. It's negative where the step releases energy. The surface after was relaxed from this path's end, and may not be in its lowest form.", "eV": {"r²SCAN+rVV10": -0.91, "HSE06-D3(BJ)": -1.03, "rev-vdW-DF2": -0.85, "RPBE": 0.15, "ωB97M-V": -0.95, "r²SCAN+rVV10 on a finer k-mesh": -0.92, "r²SCAN+rVV10 in VASP": -0.94}, "agreement": "The slab's 4 methods with dispersion agree on the sign, and span 0.18 eV, or 20% of r²SCAN+rVV10's value. RPBE, without dispersion, has the opposite sign to r²SCAN+rVV10."}, {"quantity": "reaction energy to the lowest product found", "definition": "The same equation's energy, to the lowest product of a separate search over sites and conformers, which a learned potential proposed and DFT relaxed. No path to that product was calculated. This case's series take this value. Its route or site, before it relaxed: across the silyl group's Si–O bond. In it O114 is bonded to Al110, Al167 and Al100; Al167 is bonded to O114, O179, O199, C168, O128 and O121; O179 is bonded to C177, Al187 and Al167.", "eV": {"r²SCAN+rVV10": -1.4, "HSE06-D3(BJ)": -1.5, "rev-vdW-DF2": -1.26, "RPBE": -0.22, "ωB97M-V": -1.44, "r²SCAN+rVV10 on a finer k-mesh": -1.4, "r²SCAN+rVV10 in VASP": -1.42}, "agreement": "The slab's 4 methods with dispersion agree on the sign, and span 0.24 eV, or 17% of r²SCAN+rVV10's value. RPBE, without dispersion, has the same sign as r²SCAN+rVV10."}, {"quantity": "reaction energy before anything leaves", "definition": "The energy of the path's end less that of the reactants apart.", "eV": {"r²SCAN+rVV10": -1.41, "HSE06-D3(BJ)": -1.62, "rev-vdW-DF2": -1.29, "RPBE": 0.66, "ωB97M-V": -1.52, "r²SCAN+rVV10 on a finer k-mesh": -1.42, "r²SCAN+rVV10 in VASP": -1.45}, "agreement": "The slab's 4 methods with dispersion agree on the sign, and span 0.33 eV, or 23% of r²SCAN+rVV10's value. RPBE, without dispersion, has the opposite sign to r²SCAN+rVV10."}, {"quantity": "desorption energy of what leaves", "definition": "The energy of the products apart less that of the path's end. It includes the surface's relaxation afterwards, and no barrier to it was searched for.", "eV": {"r²SCAN+rVV10": 0.5, "HSE06-D3(BJ)": 0.59, "rev-vdW-DF2": 0.44, "RPBE": -0.51, "ωB97M-V": 0.57, "r²SCAN+rVV10 on a finer k-mesh": 0.5, "r²SCAN+rVV10 in VASP": 0.51}, "agreement": "The slab's 4 methods with dispersion agree on the sign, and span 0.15 eV, or 30% of r²SCAN+rVV10's value. RPBE, without dispersion, has the opposite sign to r²SCAN+rVV10."}], "rate_constants": {"about": "log₁₀ of rates in s⁻¹ over one saddle at one site, by harmonic transition-state theory. Each takes its method's energies, and r²SCAN+rVV10's quantum vibrations of the atoms that the zero-point terms cover, with those under 50 cm⁻¹ raised to that. The spread is that of the methods with dispersion. It isn't the whole error, since tunnelling, other paths, anharmonic motion and the other atoms' entropy are left out. None is given where a barrier is too low for the theory, or from a molecule that the method binds by under 3kT. They haven't been checked against measurements, and aren't rates of growth or etching.", "tables": [{"of": "From the adsorbed complex over saddle 1. The molecule can desorb instead, so this doesn't rank gases by how readily they react.", "rates": [{"celsius": 100, "log10_per_second": {"r²SCAN+rVV10": -40.2, "HSE06-D3(BJ)": -40.5, "rev-vdW-DF2": -37.5, "RPBE": null, "ωB97M-V": -42.0}, "spread_in_decades": 4.5}, {"celsius": 200, "log10_per_second": {"r²SCAN+rVV10": -29.1, "HSE06-D3(BJ)": -29.3, "rev-vdW-DF2": -27.0, "RPBE": null, "ωB97M-V": -30.5}, "spread_in_decades": 3.5}, {"celsius": 300, "log10_per_second": {"r²SCAN+rVV10": -21.8, "HSE06-D3(BJ)": -22.0, "rev-vdW-DF2": -20.1, "RPBE": null, "ωB97M-V": -23.0}, "spread_in_decades": 2.9}, {"celsius": 400, "log10_per_second": {"r²SCAN+rVV10": -16.7, "HSE06-D3(BJ)": -16.9, "rev-vdW-DF2": -15.2, "RPBE": null, "ωB97M-V": -17.7}, "spread_in_decades": 2.5}]}, {"of": "Backwards from the path's end over saddle 1. The molecule can desorb instead, so this doesn't rank gases by how readily they react.", "rates": [{"celsius": 100, "log10_per_second": {"r²SCAN+rVV10": -44.9, "HSE06-D3(BJ)": -46.2, "rev-vdW-DF2": -42.1, "RPBE": null, "ωB97M-V": -46.8}, "spread_in_decades": 4.7}, {"celsius": 200, "log10_per_second": {"r²SCAN+rVV10": -32.6, "HSE06-D3(BJ)": -33.7, "rev-vdW-DF2": -30.4, "RPBE": null, "ωB97M-V": -34.1}, "spread_in_decades": 3.7}, {"celsius": 300, "log10_per_second": {"r²SCAN+rVV10": -24.6, "HSE06-D3(BJ)": -25.5, "rev-vdW-DF2": -22.8, "RPBE": null, "ωB97M-V": -25.9}, "spread_in_decades": 3.1}, {"celsius": 400, "log10_per_second": {"r²SCAN+rVV10": -19.0, "HSE06-D3(BJ)": -19.7, "rev-vdW-DF2": -17.5, "RPBE": null, "ωB97M-V": -20.1}, "spread_in_decades": 2.6}]}]}, "notes": ["Where two minima follow each other on the path, the saddle between them wasn't located. They can differ in conformation or in bonding."], "states": {"about": "All of these are r²SCAN+rVV10's, unless a key names another method. An atom's number is its place in the cell, and a bonded neighbour is any atom within about 1.3 times the sum of the covalent radii, which at a saddle can be a mere contact. Energies count from the surface before the step, with any arriving gas far away. An imaginary wavenumber is from DFT's curvature along a direction that the optimiser's model gave, so its size is a lower limit. Stiff vibrations are the harmonic ones above 1300 cm⁻¹, of the atoms around the reacting bonds alone. A slab's gap and edges are those of the whole thin slab at its k-points, surface states and underside included, so they aren't the material's own. Where a molecule has no bound empty level, its LUMO is a state of its box. The dipole is the whole cell's, and is positive where its positive end is on top.", "in_order": [{"state": "the surface before the step", "is": "a minimum", "lengths_Å": {"Si154–O114": 1.65}, "bonded_neighbours_Å": {"O114": "Si154 1.65, Al110 1.85, Al100 2.07", "Si154": "O114 1.65, C163 1.88, C159 1.88, C155 1.89"}, "bader_charges_e": {"O114": -1.7, "Si154": 3.05}, "gap_eV": {"r²SCAN+rVV10": 5.03, "HSE06-D3(BJ)": 5.72}, "band_edges_from_the_vacuum_eV": {"r²SCAN+rVV10": {"highest_filled": -5.69, "lowest_empty": -0.66}, "HSE06-D3(BJ)": {"highest_filled": -6.45, "lowest_empty": -0.73}}, "dipole_e_Å": 0.74}, {"state": "the arriving gas", "is": "a molecule of Al₂C₁₀H₂₆O₂", "lengths_Å": {"Al167–C172": 1.96, "Al167–O179": 1.85}, "stiff_vibrations_per_cm": [1447, 1449, 3000, 3069, 3074], "bonded_neighbours_Å": {"Al167": "O179 1.85, O199 1.85, C172 1.96, C168 1.96", "C172": "H173 1.09, H175 1.09, H174 1.10, Al167 1.96", "O179": "C177 1.44, Al167 1.85, Al187 1.85"}, "bader_charges_e": {"Al167": 2.46, "C172": -0.72, "O179": -1.47}, "homo_lumo_gap_eV": {"r²SCAN+rVV10": 5.59, "HSE06-D3(BJ)": 5.91}}, {"state": "the adsorbed complex", "is": "a minimum off the path, the lowest that was found with the gas whole, which may lie at another site", "energy_eV": -1.01, "lengths_Å": {"Al167–C172": 1.95, "Al167–O179": 1.85, "H171–H145": 1.93, "C192–H142": 2.37}, "stiff_vibrations_per_cm": [1449, 1451, 2998, 3069, 3076], "bonded_neighbours_Å": {"H142": "O123 0.96", "H145": "O126 0.96", "Al167": "O199 1.85, O179 1.85, C172 1.95, C168 1.96", "H171": "C168 1.10", "C172": "H173 1.09, H175 1.09, H174 1.10, Al167 1.95", "O179": "C177 1.44, Al187 1.85, Al167 1.85", "C192": "H194 1.10, H193 1.10, H195 1.10, Al187 1.97"}, "bader_charges_e": {"H142": 0.58, "H145": 0.58, "Al167": 2.46, "H171": -0.03, "C172": -0.72, "O179": -1.47, "C192": -0.74, "sum over the atoms from the gas": 0.02}, "gap_eV": {"r²SCAN+rVV10": 4.87, "HSE06-D3(BJ)": 5.53}, "dipole_e_Å": 0.82}, {"state": "the path's start", "is": "a minimum", "energy_eV": -0.72, "lengths_Å": {"Al167–O114": 7.24, "Si154–C172": 4.58, "Si154–O114": 1.68, "Al167–C172": 1.96, "Al167–O179": 1.85}}, {"state": "saddle 1", "is": "a saddle", "energy_eV": 2.91, "lengths_Å": {"Al167–O114": 4.95, "Si154–C172": 2.1, "Si154–O114": 2.09, "Al167–C172": 2.07, "Al167–O179": 1.83}, "angles_deg": {"Si154–O114–Al167": 53, "C172–Al167–O114": 12, "O179–Al167–O114": 116, "O114–Si154–C172": 90, "Al167–C172–Si154": 154}, "imaginary_wavenumber_per_cm": 188, "stiff_vibrations_per_cm": [1306, 1416, 2977, 3163, 3187], "bonded_neighbours_Å": {"O114": "Al110 1.83, Al100 2.28, Si154 2.09", "Si154": "C159 1.89, C155 1.90, C163 2.00, C172 2.10, O114 2.09", "Al167": "O199 1.81, O179 1.83, C168 1.94, C172 2.07", "C172": "H175 1.09, H173 1.09, H174 1.09, Al167 2.07, Si154 2.10", "O179": "C177 1.45, Al167 1.83, Al187 1.86"}, "bader_charges_e": {"O114": -1.61, "Si154": 2.88, "Al167": 2.46, "C172": -1.03, "O179": -1.47}, "gap_eV": {"r²SCAN+rVV10": 4.12, "HSE06-D3(BJ)": 4.54}, "dipole_e_Å": 0.72}, {"state": "intermediate 1", "is": "a minimum", "energy_eV": 2.18, "lengths_Å": {"Al167–O114": 5.05, "Si154–C172": 1.94, "Si154–O114": 3.59, "Al167–C172": 2.2, "Al167–O179": 1.83}, "other_bonds_since_the_reactants": "Al167–H173 formed"}, {"state": "intermediate 2", "is": "a minimum", "energy_eV": 2.08, "lengths_Å": {"Al167–O114": 4.34, "Si154–C172": 1.94, "Si154–O114": 3.94, "Al167–C172": 2.19, "Al167–O179": 1.84}, "other_bonds_since_the_reactants": "Al167–H173 formed"}, {"state": "saddle 2", "is": "a saddle", "energy_eV": 2.37, "lengths_Å": {"Al167–O114": 3.12, "Si154–C172": 1.92, "Si154–O114": 4.69, "Al167–C172": 2.31, "Al167–O179": 1.89}, "angles_deg": {"Si154–O114–Al167": 59, "C172–Al167–O114": 67, "O179–Al167–O114": 147, "O114–Si154–C172": 25, "Al167–C172–Si154": 151}, "imaginary_wavenumber_per_cm": 39, "stiff_vibrations_per_cm": [1426, 1455, 2959, 3095, 3152], "bonded_neighbours_Å": {"O114": "Al110 1.79, Al100 1.91", "Si154": "C159 1.86, C163 1.87, C155 1.87, C172 1.92", "Al167": "O199 1.82, O179 1.89, C168 1.93, C172 2.31", "C172": "H175 1.09, H174 1.10, H173 1.10, Si154 1.92, Al167 2.31", "O179": "C177 1.45, Al187 1.85, Al167 1.89"}, "bader_charges_e": {"O114": -1.61, "Si154": 2.92, "Al167": 2.42, "C172": -0.89, "O179": -1.46}, "gap_eV": {"r²SCAN+rVV10": 3.71, "HSE06-D3(BJ)": 4.42}, "dipole_e_Å": 1.27}, {"state": "the path's end", "is": "a minimum", "energy_eV": -1.41, "lengths_Å": {"Al167–O114": 1.75, "Si154–C172": 1.88, "Si154–O114": 7.27, "Al167–C172": 6.92, "Al167–O179": 1.87}, "stiff_vibrations_per_cm": [1449, 1462, 2998, 3075, 3093], "bonded_neighbours_Å": {"O114": "Al167 1.75, Al110 1.85, Al100 2.04", "Si154": "C155 1.87, C159 1.87, C163 1.88, C172 1.88", "Al167": "O114 1.75, O179 1.87, O199 1.89, C168 1.94", "C172": "H175 1.09, H173 1.09, H174 1.10, Si154 1.88", "O179": "C177 1.46, Al187 1.84, Al167 1.87"}, "bader_charges_e": {"O114": -1.7, "Si154": 2.94, "Al167": 2.51, "C172": -0.72, "O179": -1.46}, "gap_eV": {"r²SCAN+rVV10": 5.23, "HSE06-D3(BJ)": 5.9}, "dipole_e_Å": 0.52}, {"state": "the surface after the step", "is": "a minimum", "lengths_Å": {"Al167–O114": 1.76, "Al167–O179": 1.87}, "bonded_neighbours_Å": {"O114": "Al167 1.76, Al110 1.84, Al100 2.04", "Al167": "O114 1.76, O179 1.87, O199 1.89, C168 1.95", "O179": "C177 1.46, Al187 1.85, Al167 1.87"}, "bader_charges_e": {"O114": -1.7, "Al167": 2.51, "O179": -1.46}, "gap_eV": {"r²SCAN+rVV10": 5.23, "HSE06-D3(BJ)": 5.89}, "band_edges_from_the_vacuum_eV": {"r²SCAN+rVV10": {"highest_filled": -5.96, "lowest_empty": -0.72}, "HSE06-D3(BJ)": {"highest_filled": -6.73, "lowest_empty": -0.84}}, "dipole_e_Å": 0.54}, {"state": "the leaving gas", "is": "a molecule of SiC₄H₁₂", "lengths_Å": {"Si154–C172": 1.87}, "stiff_vibrations_per_cm": [1455, 1456, 3019, 3097, 3097], "bonded_neighbours_Å": {"Si154": "C172 1.87, C159 1.87, C163 1.87, C155 1.87", "C172": "H173 1.09, H175 1.09, H174 1.09, Si154 1.87"}, "bader_charges_e": {"Si154": 2.94, "C172": -0.72}, "homo_lumo_gap_eV": {"r²SCAN+rVV10": 7.08, "HSE06-D3(BJ)": 7.36}}]}, "structures": {"about": "Positions in Å of the reacting groups and the atoms that hold them, with the vacuum along +z. The slab is periodic in its plane, so two bonded atoms may be printed a cell apart. The minima and saddles are r²SCAN+rVV10's.", "the path's start": "Al100 1.82 5.14 11.39; Al110 2.69 7.79 11.78; O114 1.57 6.77 12.87; Si154 1.62 6.75 14.54; C155 1.61 5.03 15.31; H156 0.62 4.56 15.31; H157 2.35 4.36 14.88; H158 1.86 5.17 16.37; C159 0.08 7.56 15.27; H160 -0.83 7.06 14.94; H161 0.00 8.62 15.04; H162 0.15 7.45 16.35; C163 3.07 7.66 15.30; H164 2.87 7.77 16.37; H165 3.18 8.65 14.86; H166 4.01 7.13 15.18; Al167 7.19 4.09 16.58; C168 8.94 4.55 15.81; H169 9.06 4.14 14.80; H170 9.09 5.63 15.73; H171 9.77 4.16 16.41; C172 5.52 4.69 15.75; H173 4.72 4.72 16.50; H174 5.61 5.70 15.35; H175 5.15 4.04 14.94; C176 7.09 5.57 20.51; C177 7.53 5.66 19.07; C178 6.89 6.82 18.34; O179 7.18 4.43 18.40; H180 6.00 5.45 20.57; H181 7.56 4.73 21.02; H182 7.36 6.48 21.05; H183 8.63 5.75 19.02; H184 5.81 6.72 18.34; H185 7.23 6.87 17.30; H186 7.16 7.76 18.82; Al187 7.20 2.69 19.02; C188 5.55 2.16 19.92; H189 5.52 2.47 20.97; H190 5.41 1.08 19.92; H191 4.66 2.59 19.44; C192 8.95 2.18 19.74; H193 9.77 2.63 19.17; H194 9.09 2.47 20.79; H195 9.09 1.10 19.70; C196 5.69 0.97 15.83; C197 7.01 1.07 16.57; C198 8.21 0.89 15.66; O199 7.10 2.36 17.21; H200 5.63 1.73 15.05; H201 4.85 1.13 16.52; H202 5.57 -0.02 15.37; H203 7.04 0.32 17.37; H204 8.17 1.64 14.86; H205 9.14 1.02 16.22; H206 8.21 -0.11 15.21", "saddle 1": "Al100 1.80 5.15 11.42; Al110 2.63 7.74 11.90; O114 1.54 6.77 13.01; Si154 1.46 6.78 15.10; C155 0.07 5.49 15.20; H156 -0.62 5.40 14.37; H157 0.51 4.51 15.44; H158 -0.51 5.76 16.08; C159 1.16 8.64 15.18; H160 0.08 8.79 15.29; H161 1.51 9.20 14.32; H162 1.63 9.03 16.09; C163 1.57 6.74 17.10; H164 0.69 7.22 17.52; H165 2.44 7.26 17.50; H166 1.60 5.72 17.51; Al167 5.20 5.56 16.12; C168 6.97 5.91 15.41; H169 7.46 5.02 15.00; H170 7.00 6.70 14.65; H171 7.59 6.23 16.26; C172 3.42 6.03 15.17; H173 3.10 5.55 16.09; H174 3.76 7.07 15.18; H175 3.48 5.44 14.26; C176 4.87 7.82 19.61; C177 5.54 7.52 18.28; C178 5.27 8.58 17.24; O179 5.06 6.24 17.81; H180 3.79 7.87 19.48; H181 5.10 7.06 20.35; H182 5.23 8.78 20.00; H183 6.63 7.42 18.43; H184 4.20 8.69 17.06; H185 5.77 8.35 16.29; H186 5.66 9.55 17.57; Al187 5.12 4.63 18.74; C188 3.52 4.18 19.75; H189 3.53 4.62 20.75; H190 3.42 3.10 19.89; H191 2.60 4.52 19.26; C192 6.91 4.38 19.49; H193 7.70 4.68 18.79; H194 7.07 4.94 20.41; H195 7.10 3.33 19.74; C196 3.69 2.40 15.76; C197 4.93 2.59 16.61; C198 6.21 2.17 15.91; O199 5.02 3.99 17.00; H200 3.77 2.99 14.84; H201 2.80 2.70 16.31; H202 3.60 1.35 15.49; H203 4.83 2.03 17.55; H204 6.32 2.69 14.95; H205 7.08 2.37 16.53; H206 6.17 1.10 15.70", "saddle 2": "Al100 1.79 5.22 11.47; Al110 2.64 7.74 11.82; O114 1.51 6.66 12.69; Si154 -1.28 8.00 16.21; C155 -2.64 6.79 15.76; H156 -2.35 6.24 14.86; H157 -2.80 6.06 16.56; H158 -3.59 7.30 15.57; C159 -1.58 9.74 15.63; H160 -2.42 10.15 16.20; H161 -1.80 9.84 14.56; H162 -0.71 10.37 15.84; C163 -1.07 8.07 18.07; H164 -2.02 8.35 18.53; H165 -0.34 8.84 18.35; H166 -0.75 7.13 18.50; Al167 2.42 6.34 15.66; C168 4.31 6.53 15.30; H169 4.67 5.77 14.62; H170 4.65 7.49 14.92; H171 4.77 6.34 16.28; C172 0.30 7.24 15.44; H173 0.39 6.36 16.09; H174 1.07 8.02 15.56; H175 0.17 6.98 14.40; C176 2.75 8.35 19.38; C177 3.08 8.13 17.92; C178 2.78 9.35 17.07; O179 2.33 6.99 17.43; H180 1.69 8.56 19.50; H181 3.00 7.47 19.98; H182 3.32 9.19 19.78; H183 4.15 7.88 17.82; H184 1.73 9.63 17.16; H185 3.02 9.18 16.02; H186 3.39 10.19 17.41; Al187 2.25 5.35 18.26; C188 0.62 4.94 19.27; H189 0.43 5.66 20.08; H190 0.72 3.96 19.76; H191 -0.28 4.89 18.66; C192 3.98 4.83 19.01; H193 4.84 5.25 18.48; H194 4.08 5.12 20.06; H195 4.11 3.74 19.00; C196 1.05 2.77 15.54; C197 2.22 3.33 16.32; C198 3.56 3.05 15.69; O199 2.05 4.77 16.50; H200 1.09 3.09 14.50; H201 0.10 3.07 15.99; H202 1.09 1.68 15.55; H203 2.20 2.92 17.34; H204 3.62 3.48 14.69; H205 4.37 3.46 16.30; H206 3.72 1.97 15.61", "the path's end": "Al100 1.80 5.18 11.44; Al110 2.69 7.77 11.76; O114 1.57 6.70 12.77; Si154 -5.27 8.31 16.94; C155 -5.68 6.77 15.97; H156 -4.77 6.20 15.74; H157 -6.35 6.12 16.53; H158 -6.16 7.02 15.02; C159 -6.79 8.96 17.82; H160 -7.19 8.22 18.51; H161 -7.58 9.20 17.10; H162 -6.57 9.86 18.39; C163 -3.94 7.93 18.20; H164 -4.29 7.20 18.94; H165 -3.63 8.83 18.75; H166 -3.05 7.51 17.73; Al167 1.84 6.58 14.50; C168 3.51 6.91 15.42; H169 4.28 6.19 15.14; H170 3.92 7.89 15.17; H171 3.39 6.85 16.51; C172 -4.67 9.65 15.76; H173 -4.17 10.47 16.29; H174 -5.54 10.07 15.24; H175 -3.98 9.26 15.01; C176 -1.00 9.38 15.78; C177 0.35 8.76 16.07; C178 1.50 9.67 15.71; O179 0.44 7.48 15.35; H180 -1.10 9.65 14.73; H181 -1.81 8.69 16.04; H182 -1.13 10.28 16.39; H183 0.41 8.51 17.13; H184 1.64 9.69 14.62; H185 2.43 9.32 16.15; H186 1.30 10.68 16.08; Al187 -0.35 6.03 16.17; C188 -2.17 5.62 15.61; H189 -2.69 6.55 15.37; H190 -2.75 5.14 16.40; H191 -2.22 5.00 14.71; C192 0.00 6.07 18.10; H193 -0.64 6.81 18.60; H194 -0.24 5.11 18.58; H195 1.03 6.31 18.37; C196 0.49 2.76 15.75; C197 1.46 3.90 16.01; C198 2.89 3.55 15.67; O199 0.99 5.08 15.27; H200 0.55 2.42 14.71; H201 -0.54 3.06 15.96; H202 0.73 1.92 16.39; H203 1.41 4.18 17.07; H204 3.02 3.49 14.59; H205 3.59 4.29 16.05; H206 3.13 2.59 16.12"}, "run_times": ["search for the lowest product with the learned potential PET-MAD and D3(BJ), 2 runs (176 to 206 atoms): 806 to 1,569 s each on 16 vCPUs (AMD EPYC).", "first guesses at the step's saddles with the learned potential PET-MAD and D3(BJ), 2 runs (176 to 206 atoms): 405 to 1,622 s each on 16 vCPUs (AMD EPYC, Intel Xeon).", "relaxations with a learned potential, and not DFT, 3 runs (166 to 206 atoms): 24 to 113 s each on one shared H100.", "checks of the proposed structures with the learned potential PET-MAD and D3(BJ), 3 runs (176 to 206 atoms): 76 to 140 s each on 8 vCPUs (AMD EPYC, Intel Xeon).", "r²SCAN+rVV10 relaxation in our DFT code, with the learned potential PET-MAD choosing the steps, 15 runs (154 to 206 atoms): 35 to 175 s each on 16 vCPUs (AMD EPYC, Intel Xeon).", "r²SCAN+rVV10 single point in our DFT code, with a search for lower electronic states, 23 runs (154 to 206 atoms): 46 to 591 s each on 16 vCPUs (AMD EPYC, Intel Xeon, Intel Xeon 6975P-C).", "r²SCAN+rVV10 relaxation of a molecule in our DFT code, with the learned potential PET-MAD choosing the steps, 2 runs (17 to 22 atoms): 25 to 37 s each on 8 vCPUs (AMD EPYC).", "r²SCAN+rVV10 single point of a molecule in our DFT code, with a search for lower electronic states, 3 runs (17 to 22 atoms): 37 to 98 s each on 8 vCPUs (AMD EPYC, Intel Xeon).", "search for the step's paths with the learned potential PET-MAD and D3(BJ) (206 atoms): 24,943 s on 32 vCPUs (AMD EPYC).", "searches for saddles and their ends with a learned potential, and not DFT, 2 runs (206 atoms): 103 to 790 s each on one shared H100.", "r²SCAN+rVV10 relaxation of a molecule in our DFT code, with the learned potential PET-MAD choosing the steps (40 atoms): 90 s on 16 vCPUs (Intel Xeon 6975P-C).", "r²SCAN+rVV10 single point of a molecule in our DFT code, with a search for lower electronic states, 2 runs (40 atoms): 78 to 96 s each on 16 vCPUs (Intel Xeon).", "r²SCAN+rVV10 search for saddles and their ends in our DFT code, with the learned potential PET-MAD choosing the steps (206 atoms): 2,611 s on 16 vCPUs (AMD EPYC).", "rev-vdW-DF2 single point in our DFT code, with a search for lower electronic states, 2 runs (166 to 189 atoms): 75 to 110 s each on 16 vCPUs (Intel Xeon).", "RPBE single point in our DFT code, with a search for lower electronic states, 2 runs (166 to 189 atoms): 69 to 145 s each on 16 vCPUs (Intel Xeon).", "HSE06-D3(BJ) single point in our DFT code, with a search for lower electronic states, 2 runs (166 to 189 atoms): 15 to 16 s each on one H100.", "ωB97M-V single point in our DFT code, with a search for lower electronic states, 2 runs (166 to 189 atoms): 29 to 31 s each on one H100.", "rev-vdW-DF2 single point of a molecule in our DFT code, with a search for lower electronic states (40 atoms): 62 s on 16 vCPUs (Intel Xeon).", "RPBE single point of a molecule in our DFT code, with a search for lower electronic states (40 atoms): 38 s on 16 vCPUs (Intel Xeon).", "HSE06-D3(BJ) single point of a molecule in our DFT code, with a search for lower electronic states (40 atoms): 113 s on 16 vCPUs (Intel Xeon).", "ωB97M-V single point of a molecule in our DFT code, with a search for lower electronic states (40 atoms): 188 s on 16 vCPUs (AMD EPYC).", "rev-vdW-DF2 single point of a molecule in our DFT code, with a search for lower electronic states (17 atoms): 61 s on 8 vCPUs (Intel Xeon).", "RPBE single point of a molecule in our DFT code, with a search for lower electronic states (17 atoms): 10 s on 8 vCPUs (AMD EPYC).", "HSE06-D3(BJ) single point of a molecule in our DFT code, with a search for lower electronic states (17 atoms): 81 s on 8 vCPUs (Intel Xeon).", "ωB97M-V single point of a molecule in our DFT code, with a search for lower electronic states (17 atoms): 168 s on 8 vCPUs (Intel Xeon).", "rev-vdW-DF2 single points on 5 structures in our DFT code, with a search for lower electronic states (206 atoms): 582 s on 16 vCPUs (Intel Xeon).", "RPBE single points on 5 structures in our DFT code, with a search for lower electronic states (206 atoms): 279 s on 16 vCPUs (Intel Xeon).", "HSE06-D3(BJ) single points on 5 structures in our DFT code, with a search for lower electronic states (206 atoms): 75 s on one H100.", "ωB97M-V single points on 5 structures in our DFT code, with a search for lower electronic states (206 atoms): 154 s on one H100.", "r²SCAN+rVV10 single points on 5 structures in our DFT code, with a search for lower electronic states (206 atoms): 1,767 s on 16 vCPUs (AMD EPYC).", "r²SCAN+rVV10 force constants by finite differences in our DFT code, 7 runs (40 to 206 atoms): 621 to 2,130 s each on 16 vCPUs (AMD EPYC, AMD EPYC 9755, Intel Xeon, Intel Xeon 6975P-C).", "r²SCAN+rVV10 force constants by finite differences in our DFT code (17 atoms): 181 s on 8 vCPUs (AMD EPYC)."]}